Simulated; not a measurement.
{"material": "amorphous Nb₀.₈Y₀.₂O₂.₃ on Si", "family": "amorphous insulators on silicon, germanium and other cubic channels", "design": {"channel": "Si", "host": "Nb", "guest": "Y", "share": 0.2, "nitrogen": 0}, "what": "one cell of amorphous Nb₀.₈Y₀.₂O₂.₃", "formula": "Nb24Y6O69", "method": "Quenched from the melt with the learned potential PET-MAD, which also gave the vibrations, and relaxed with its cell in r²SCAN (our DFT code). The gap with vibrations is from one snapshot, so its difference from the gap at rest is noisy. A gap is at Γ. It passes over one filled level for every 20 anions, and up to as many empty ones that are spread over fewer than ten atoms. The number of empty levels that are passed over is 0 in r²SCAN, 0 in HSE06, and in dielectric-dependent PBE0 0 at rest and 2 in the snapshot. So those four gaps may not all end on the same level. With no empty level passed over in each, and the same filled ones, the gaps would be 3.61, 4.66, 5.51 and 4.97 eV. Our DFT code is version 0.2.0, and VASP is version 6.6.1, in our patched build r10. PET-MAD gives forces in two ways, as the gradient of its energy and by a quicker direct prediction, which needn't agree with it. This cell was quenched with the gradient, and the glasses in the method's own check against measurements with the direct forces. The optical permittivity is from r²SCAN in VASP.", "check_against_measurements": {"summary": "This method failed its check, against internal photoemission from one group on 12 channels and photoemission from seven groups on silicon. Between channels, a change in the insulator's conduction edge over the channel's valence edge was 0.68 eV off (root mean square), where 0.5 was allowed and predicting no change gives 0.70. A change of insulator was 0.69 eV off for electrons, against 0.64, and 0.87 for holes, against 0.92. Without silica, both were about twice as far off as predicting no change. Against internal photoemission, the conduction edges of insulators other than silica lay 0.5 eV too low on silicon, on average, and 0.5 eV too high on germanium. Barriers for holes were 0.7 eV too high on average, and Al₂O₃'s and HfO₂'s on silicon 0.9 to 2.3 eV too high. Nine of the alloy channels weren't compared, SiGe among them. The channel's gap, which the barrier for electrons subtracts, is unchecked, as are the density, the permittivity and the bonds.", "properties": {}}, "caveats": ["By our own rule, a cell is partly crystallised if its cations' strongest Bragg peak is over half a perfect crystal's. Glassy ones have 0.15 to 0.4 of it, and some lie between.", "The hybrid's gaps of these glasses can miss those of real films by about 2 eV either way. Silica's is 9.9 eV against a measured 8.9 (Afanas'ev and Stesmans, 2000)."], "quench_ps": 13.8, "partly_crystallised": false, "density_g_cm3": 4.002, "optical_permittivity_zz": 3.871, "gap_ev": {"r2scan": 3.607, "hse06": 4.664, "dielectric_dependent_pbe0": 5.508, "dielectric_dependent_pbe0_with_vibrations": 5.226}, "cations": {"Nb": {"anions_around": 5.25, "median_bond_angstrom": 1.946}, "Y": {"anions_around": 6.333, "median_bond_angstrom": 2.281}}, "largest_force_left_ev_angstrom": 0.019, "structure_from_learned_potential": {"lattice_angstrom": [[11.731, 0.0, 0.0], [0.0, 11.731, 0.0], [0.0, 0.0, 11.731]], "sites_fractional": [["O", 0.2025, 0.0515, 0.0132], ["Y", 0.5179, 0.6541, 0.3252], ["O", 0.5241, 0.1977, 0.9504], ["O", 0.4072, 0.5022, 0.585], ["Nb", 0.3217, 0.4932, 0.7348], ["O", 0.1661, 0.818, 0.5442], ["O", 0.5855, 0.7368, 0.159], ["Nb", 0.7831, 0.0798, 0.0911], ["O", 0.804, 0.6462, 0.7161], ["O", 0.6974, 0.4313, 0.065], ["Nb", 0.052, 0.1512, 0.4577], ["O", 0.7008, 0.0113, 0.5595], ["O", 0.3754, 0.155, 0.237], ["O", 0.6358, 0.1967, 0.7591], ["O", 0.0845, 0.2556, 0.3502], ["Nb", 0.8804, 0.7928, 0.7193], ["Nb", 0.1571, 0.0707, 0.855], ["Nb", 0.9917, 0.2667, 0.6814], ["O", 0.7166, 0.8976, 0.3847], ["Nb", 0.3098, 0.4235, 0.491], ["O", 0.0359, 0.7621, 0.7545], ["O", 0.7692, 0.094, 0.9374], ["O", 0.8198, 0.6338, 0.1376], ["Nb", 0.1873, 0.7962, 0.6933], ["O", 0.2861, 0.5983, 0.9821], ["O", 0.5995, 0.7365, 0.7536], ["O", 0.1806, 0.9506, 0.7466], ["O", 0.7099, 0.2184, 0.1295], ["O", 0.0306, 0.7577, 0.0744], ["O", 0.368, 0.3156, 0.0472], ["O", 0.0882, 0.2214, 0.8324], ["O", 0.3476, 0.8129, 0.722], ["Nb", 0.6919, 0.3682, 0.2223], ["O", 0.8327, 0.3752, 0.2797], ["O", 0.5032, 0.8446, 0.3496], ["O", 0.871, 0.1862, 0.7246], ["O", 0.6605, 0.6634, 0.4366], ["O", 0.6837, 0.6336, 0.9351], ["O", 0.8323, 0.7731, 0.5499], ["O", 0.4464, 0.7932, 0.9352], ["Nb", 0.2319, 0.5864, 0.2906], ["Nb", 0.5696, 0.9496, 0.4756], ["Nb", 0.4023, 0.6784, 0.0433], ["O", 0.5867, 0.2869, 0.3185], ["O", 0.1312, 0.3293, 0.0371], ["O", 0.0041, 0.5181, 0.9878], ["Y", 0.0596, 0.9459, 0.0765], ["O", 0.8893, 0.2999, 0.9701], ["Nb", 0.9759, 0.6189, 0.1089], ["Y", 0.9879, 0.422, 0.3784], ["O", 0.1505, 0.0255, 0.4327], ["O", 0.8733, 0.5321, 0.4763], ["O", 0.0274, 0.9974, 0.8998], ["O", 0.9089, 0.0781, 0.4358], ["O", 0.172, 0.4804, 0.408], ["O", 0.3497, 0.6902, 0.1975], ["O", 0.2408, 0.4875, 0.1666], ["Nb", 0.5697, 0.91, 0.2086], ["Nb", 0.6294, 0.5642, 0.7744], ["O", 0.2342, 0.4242, 0.8567], ["O", 0.045, 0.5637, 0.2411], ["O", 0.238, 0.6254, 0.7171], ["Nb", 0.7635, 0.6174, 0.5425], ["O", 0.4617, 0.958, 0.1131], ["O", 0.5747, 0.0486, 0.3002], ["O", 0.4676, 0.5441, 0.7986], ["O", 0.1023, 0.1628, 0.6136], ["Nb", 0.4782, 0.181, 0.7978], ["O", 0.3685, 0.5457, 0.371], ["O", 0.6274, 0.5151, 0.2479], ["O", 0.5475, 0.9925, 0.7869], ["O", 0.1542, 0.9158, 0.2326], ["O", 0.9612, 0.3033, 0.5274], ["O", 0.8943, 0.9455, 0.6397], ["Y", 0.6995, 0.2825, 0.9261], ["O", 0.5191, 0.866, 0.5908], ["Nb", 0.4699, 0.1791, 0.353], ["O", 0.7992, 0.8673, 0.824], ["Y", 0.7479, 0.0414, 0.7479], ["O", 0.419, 0.3134, 0.7496], ["O", 0.3351, 0.1051, 0.8512], ["O", 0.3745, 0.2889, 0.4379], ["O", 0.929, 0.0599, 0.1371], ["O", 0.4695, 0.0784, 0.4855], ["Nb", 0.0172, 0.3628, 0.9226], ["Nb", 0.8379, 0.9349, 0.4797], ["Y", 0.3756, 0.1208, 0.0482], ["Nb", 0.1198, 0.8744, 0.3765], ["O", 0.2253, 0.3977, 0.6225], ["Nb", 0.6667, 0.5973, 0.0818], ["O", 0.6496, 0.5264, 0.6206], ["O", 0.501, 0.5577, 0.0523], ["O", 0.9639, 0.8646, 0.3838], ["O", 0.7109, 0.9435, 0.1312], ["O", 0.6921, 0.4357, 0.8293], ["Nb", 0.4919, 0.8435, 0.7789], ["O", 0.1778, 0.722, 0.3501], ["Nb", 0.2629, 0.4197, 0.0194], ["O", 0.9881, 0.4057, 0.7675]]}, "structure_after_r2scan": {"lattice_angstrom": [[11.511, 0.158, -0.092], [0.158, 11.479, 0.125], [-0.092, 0.125, 12.147]], "sites_fractional": [["O", 0.2084, 0.0285, 0.0147], ["Y", 0.5186, 0.6542, 0.3097], ["O", 0.5075, 0.209, 0.9511], ["O", 0.4033, 0.513, 0.5784], ["Nb", 0.3325, 0.4714, 0.7309], ["O", 0.145, 0.7987, 0.5566], ["O", 0.5801, 0.7442, 0.144], ["Nb", 0.7849, 0.0776, 0.0843], ["O", 0.7975, 0.6427, 0.7142], ["O", 0.7009, 0.4351, 0.0603], ["Nb", 0.0582, 0.1525, 0.4757], ["O", 0.6951, 0.0174, 0.5569], ["O", 0.3677, 0.1752, 0.2314], ["O", 0.6298, 0.2037, 0.7733], ["O", 0.0962, 0.2588, 0.372], ["Nb", 0.874, 0.7925, 0.721], ["Nb", 0.1537, 0.0469, 0.8626], ["Nb", 0.992, 0.2665, 0.6893], ["O", 0.7206, 0.9019, 0.389], ["Nb", 0.3121, 0.4263, 0.49], ["O", 0.0285, 0.7526, 0.7642], ["O", 0.7626, 0.0908, 0.9353], ["O", 0.8404, 0.6273, 0.1148], ["Nb", 0.1815, 0.7701, 0.6979], ["O", 0.2855, 0.613, 0.9809], ["O", 0.5924, 0.738, 0.7541], ["O", 0.1876, 0.9258, 0.7679], ["O", 0.7113, 0.2194, 0.1249], ["O", 0.0602, 0.74, 0.0815], ["O", 0.3777, 0.3616, 0.0682], ["O", 0.0814, 0.2039, 0.8363], ["O", 0.3489, 0.7971, 0.6997], ["Nb", 0.7008, 0.3714, 0.214], ["O", 0.8445, 0.3748, 0.2731], ["O", 0.5034, 0.8491, 0.3349], ["O", 0.8652, 0.1898, 0.7224], ["O", 0.6493, 0.6637, 0.4365], ["O", 0.6898, 0.637, 0.9284], ["O", 0.8215, 0.7768, 0.5583], ["O", 0.4365, 0.8065, 0.9217], ["Nb", 0.2313, 0.593, 0.288], ["Nb", 0.5679, 0.945, 0.4665], ["Nb", 0.4059, 0.6915, 0.0382], ["O", 0.591, 0.2969, 0.3061], ["O", 0.1624, 0.2963, 0.0246], ["O", 0.0326, 0.4914, 0.0003], ["Y", 0.0677, 0.9331, 0.0863], ["O", 0.892, 0.2828, 0.9804], ["Nb", 0.0034, 0.6013, 0.1169], ["Y", 0.9877, 0.4265, 0.3883], ["O", 0.1587, 0.0197, 0.4541], ["O", 0.868, 0.5324, 0.483], ["O", 0.0219, 0.9809, 0.9127], ["O", 0.9124, 0.0856, 0.4472], ["O", 0.1747, 0.487, 0.4074], ["O", 0.349, 0.6861, 0.1887], ["O", 0.1903, 0.5178, 0.1517], ["Nb", 0.5605, 0.9226, 0.1976], ["Nb", 0.64, 0.5635, 0.7714], ["O", 0.2515, 0.4257, 0.8615], ["O", 0.0318, 0.5818, 0.2687], ["O", 0.2315, 0.6094, 0.7173], ["Nb", 0.7543, 0.6195, 0.5431], ["O", 0.4486, 0.9781, 0.1068], ["O", 0.5763, 0.0588, 0.2833], ["O", 0.4747, 0.5312, 0.79], ["O", 0.1024, 0.1535, 0.6294], ["Nb", 0.4706, 0.1747, 0.8043], ["O", 0.3734, 0.5342, 0.353], ["O", 0.6408, 0.5268, 0.2338], ["O", 0.5277, 0.0042, 0.7685], ["O", 0.1414, 0.9224, 0.2514], ["O", 0.9669, 0.3072, 0.539], ["O", 0.8937, 0.9471, 0.6454], ["Y", 0.693, 0.285, 0.9317], ["O", 0.5211, 0.8634, 0.5802], ["Nb", 0.4712, 0.1887, 0.3402], ["O", 0.7853, 0.8675, 0.8175], ["Y", 0.7404, 0.0472, 0.7444], ["O", 0.4108, 0.3078, 0.7339], ["O", 0.3234, 0.1141, 0.8585], ["O", 0.3877, 0.2943, 0.4367], ["O", 0.9324, 0.0539, 0.1332], ["O", 0.464, 0.0754, 0.4619], ["Nb", 0.0227, 0.3393, 0.9297], ["Nb", 0.8366, 0.9413, 0.4885], ["Y", 0.3493, 0.1543, 0.0484], ["Nb", 0.1214, 0.875, 0.3922], ["O", 0.229, 0.3889, 0.6161], ["Nb", 0.6779, 0.6067, 0.0722], ["O", 0.6468, 0.5237, 0.6219], ["O", 0.507, 0.569, 0.0365], ["O", 0.964, 0.8622, 0.4015], ["O", 0.708, 0.9432, 0.1273], ["O", 0.7109, 0.4349, 0.8288], ["Nb", 0.4788, 0.8449, 0.7711], ["O", 0.2056, 0.7287, 0.361], ["Nb", 0.2528, 0.4386, 0.0199], ["O", 0.9895, 0.399, 0.7845]]}, "run_times": ["r²SCAN and HSE06 on the channel's crystal in our DFT code (8 atoms): 26 s on 16 vCPUs (Intel Xeon).", "melt and quench of the insulator on the channel with PET-MAD, 10 runs (216 atoms): 656 to 1,357 s each on 16 vCPUs (AMD EPYC, Intel Xeon).", "r²SCAN relaxation of the stack in our DFT code, 10 runs (216 atoms): 137 to 649 s each on 16 vCPUs (AMD EPYC, Intel Xeon).", "melt, quench and vibrations of the glass with PET-MAD, on its energy's gradient, 6 runs (99 atoms): 3,350 to 3,581 s each on 4 vCPUs (AMD EPYC).", "r²SCAN relaxation of the glass in our DFT code, 6 runs (99 atoms): 157 to 786 s each on 16 vCPUs (AMD EPYC, Intel Xeon).", "levels of the glass in our DFT code, once with HSE06 and twice with dielectric-dependent PBE0, 6 runs (99 atoms): 423 to 667 s each on 16 vCPUs (Intel Xeon)."]}